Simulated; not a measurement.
{"reaction": "SnH3(OtBu) → SnH2(OtBu) + H", "what": "Loss of H from (tert-butoxo)trihydridotin as a radical, in the gas", "ligands": {"OtBu": "tert-butoxo"}, "about": "Each species is calculated as one uncharged molecule in vacuum, in its lowest form found, whatever its form in a real solid, liquid or vapour. Molecules are chosen to fill series, and some have never been made.", "series": ["Loss of H from MH3(OtBu) as a radical, in the gas", "Loss of X from Sn(OtBu)X3 as a radical, in the gas", "Loss of H from SnH3Z as a radical, in the gas"], "method": {"program": "The DFT code, in Gaussian basis sets, with all electrons and scalar relativity (X2C).", "structures": "Shapes, conformers and spins were searched with the learned potential OrbMol-v2. The lowest few of each spin were then relaxed in PBE0-D3(BJ), which also gave the harmonic vibrations. That used x2c-TZVPPall on C and H, and the energies' basis on other atoms.", "energies": "Single points on those structures, each with a search for lower electronic states, in x2c-TZVPPall (quadruple zeta from K on) with added diffuse functions, and with no counterpoise correction. Open shells are unrestricted, and so is a singlet where that lowers it. Each species has the spin that is lowest in ωB97M-V, which is the main method. ωB97M(2) is a double hybrid.", "CCSD(T)": "On restricted Hartree–Fock orbitals, in x2c-TZVPPall, plus MP2's change on going to x2c-QZVPPall with added diffuse functions. Hf to Hg instead have cc-pwCVTZ-PP and cc-pwCVQZ-PP, with core potentials. The valence is correlated, with any shells just under it, and the rest is frozen. It isn't extrapolated to a complete basis.", "thermal_terms": "An ideal gas at 1 bar, of rigid rotors with PBE0-D3(BJ)'s unscaled harmonic vibrations. The entropy of modes under about 100 cm⁻¹ is damped by Grimme's formula. Only one conformer counts, so entropies and free energies of floppy molecules are rough. All the methods share these terms, and the spin–orbit shift.", "charges_and_bond_orders": "Intrinsic charges and spin populations come from the DFT code's own form of intrinsic atomic orbitals, and bond orders are Wiberg–Mayer indices in similar orbitals.", "spin_orbit_coupling": "Its shift is that of self-consistent two-component PBE0, in a triple-zeta basis with spin–orbit core potentials on heavy atoms. A light degenerate radical has its first-order lowering instead, and a free F, Cl or Br atom has its hydride's shift plus that lowering (an atom's from the DFT code's built-in PBE atom)."}, "check_against_measurements": "On 36 measured main-group bond enthalpies (nearly all to H, halogens or alkyls, and none of them to Ga or In), ωB97M-V is off by a mean of 10 kJ/mol (3.1%), and passes the marks that were set beforehand. Its changes between like molecules are 18% off, and 40 of the 40 clear ones have the right sign. The other methods' mean errors are PBE0-D3(BJ) 4.7% on 39, r²SCAN-D4 5.4% on 39, ωB97M(2) 3.3%, CCSD(T) 3.3% on 38. Cases that the two ωB97M functionals were probably fitted to don't count for those.", "check_of_the_search": "Of 139 random reactions that were searched again, with 2.5 times the effort and other random starts, 0 of 263 species and 2 of 32 saddles came out over 4 kJ/mol lower. The largest fall in a barrier was 41 kJ/mol (13%). The reaction enthalpies moved by a mean of 0.1 kJ/mol (0.04%). That leaves out 1 whose repeat hadn't ended.", "products_less_reactants": {"enthalpy_at_298_K_kJ_per_mol": {"ωB97M-V": 309.1, "PBE0-D3(BJ)": 295.9, "r²SCAN-D4": 294.0, "ωB97M(2)": 311.2, "CCSD(T)": 312.7}, "agreement": "The 5 values agree on its sign. They span 19 kJ/mol, or 6% of ωB97M-V's.", "its_parts_kJ_per_mol": {"ωB97M-V electronic energy": 325.1, "spin–orbit shift": -0.2, "PBE0-D3(BJ) zero-point energy": -21.3, "heating to 298 K": 5.5}, "PBE0-D3(BJ)_entropy_at_298_K_J_per_mol_K": 118, "ωB97M-V_Gibbs_energy_at_1_bar_kJ_per_mol": {"298 K": 274, "500 K": 249, "700 K": 224}, "D3(BJ)_dispersion's_part_of_PBE0's_value_kJ_per_mol": 1.4}, "the_broken_bond_in_PBE0-D3(BJ)": {"ligand": "H", "distances_Å": {"Sn–H": 1.712}, "bond_order": 0.91, "relaxed_force_constant_N_per_m": 216, "ligand's_intrinsic_charge_e": -0.16, "ligand's_Bader_charge_e": -0.35, "electronic_energy_to_part_the_unrelaxed_fragments_kJ_per_mol": 313, "their_relaxation_afterwards_kJ_per_mol": {"the rest": -2, "the ligand": 0}}, "ceilings_on_the_rate": {"method": "A rough ceiling, as no path was searched: the equilibrium constant, times the rate at which the two products would rejoin if every collision of hard spheres 5 Å across did so, and at most kT/h. A barrier to rejoining, a change of spin or the need to line up makes the real rate lower, perhaps by powers of ten. It's the forward rate alone, in the high-pressure limit, so a small molecule at a reactor's pressure can be far slower, and a surface far faster. The rates aren't checked against measurements, and an error of 10 kJ/mol changes one 8-fold at 300 °C. The methods share their entropies, whose error can be tenfold too, and isn't in the spread.", "200 °C": {"log10_of_the_rate_per_s": {"ωB97M-V": -17.3, "PBE0-D3(BJ)": -15.9, "r²SCAN-D4": -15.6, "ωB97M(2)": -17.5, "CCSD(T)": -17.7}, "spread_across_methods_in_powers_of_ten": 2.1, "in_ωB97M-V": {"set_by": "the products' parting", "ΔH_kJ_per_mol": 311, "log10_of_the_prefactor_of_exp(−ΔH/RT)_per_s": 17.0}}, "300 °C": {"log10_of_the_rate_per_s": {"ωB97M-V": -11.4, "PBE0-D3(BJ)": -10.1, "r²SCAN-D4": -10.0, "ωB97M(2)": -11.5, "CCSD(T)": -11.7}, "spread_across_methods_in_powers_of_ten": 1.7, "in_ωB97M-V": {"set_by": "the products' parting", "ΔH_kJ_per_mol": 312, "log10_of_the_prefactor_of_exp(−ΔH/RT)_per_s": 17.1}}, "400 °C": {"log10_of_the_rate_per_s": {"ωB97M-V": -7.2, "PBE0-D3(BJ)": -6.1, "r²SCAN-D4": -6.0, "ωB97M(2)": -7.3, "CCSD(T)": -7.4}, "spread_across_methods_in_powers_of_ten": 1.5, "in_ωB97M-V": {"set_by": "the products' parting", "ΔH_kJ_per_mol": 312, "log10_of_the_prefactor_of_exp(−ΔH/RT)_per_s": 17.1}}}, "species": [{"species": "SnH3(OtBu)", "name": "(tert-butoxo)trihydridotin", "formula": "C4H12OSn", "spin": "singlet", "starts_relaxed": {"by the learned potential": 24, "by DFT, until clearly higher": 3}, "in_PBE0-D3(BJ)": {"bonds_to_the_centre": [{"ligand": "H", "count": 2, "distances_Å": {"Sn–H": 1.712}, "bond_order": 0.91, "relaxed_force_constant_N_per_m": 216, "ligand's_intrinsic_charge_e": -0.16}, {"ligand": "H", "count": 1, "distances_Å": {"Sn–H": 1.702}, "bond_order": 0.94, "relaxed_force_constant_N_per_m": 226, "ligand's_intrinsic_charge_e": -0.13}, {"ligand": "OtBu", "count": 1, "distances_Å": {"Sn–O": 1.969}, "bond_order": 0.73, "relaxed_force_constant_N_per_m": 310, "ligand's_intrinsic_charge_e": -0.47}], "angles_degrees": {"H–Sn–H": [111, 112, 113], "H–Sn–O": [102, 109, 110]}, "centre's_charge_e": {"intrinsic": 0.93, "Bader": 1.68}, "dipole_moment_D": 1.18, "highest_filled_level_eV": -7.39, "orbital_gap_eV": 6.99, "zero_point_energy_kJ_per_mol": 382.1, "entropy_at_298_K_J_per_mol_K": 400, "strongest_harmonic_infrared_bands_[cm⁻¹,km/mol]": [[692, 209], [704, 152], [1225, 139], [1932, 255], [1971, 134]], "atoms_Å": "Sn 0.000 0.000 0.000; H -0.951 1.300 -0.578; H -0.918 -1.149 0.856; H 0.901 -0.705 -1.271; C 3.056 1.739 2.394; C 2.002 1.841 1.302; C 2.674 1.979 -0.058; C 1.088 3.032 1.564; O 1.254 0.636 1.379; H 3.671 2.640 2.433; H 2.574 1.603 3.364; H 3.703 0.880 2.212; H 1.932 2.082 -0.857; H 3.311 2.864 -0.095; H 3.289 1.102 -0.268; H 0.318 3.110 0.793; H 1.652 3.968 1.570; H 0.596 2.918 2.531"}}, {"species": "SnH2(OtBu)", "name": "(tert-butoxo)dihydridotin", "formula": "C4H11OSn", "spin": "doublet", "⟨S²⟩_in_ωB97M-V": 0.753, "starts_relaxed": {"by the learned potential": 32, "by DFT, until clearly higher": 3}, "in_PBE0-D3(BJ)": {"bonds_to_the_centre": [{"ligand": "H", "count": 1, "distances_Å": {"Sn–H": 1.724}, "bond_order": 0.94, "relaxed_force_constant_N_per_m": 201, "ligand's_intrinsic_charge_e": -0.13}, {"ligand": "H", "count": 1, "distances_Å": {"Sn–H": 1.736}, "bond_order": 0.91, "relaxed_force_constant_N_per_m": 190, "ligand's_intrinsic_charge_e": -0.15}, {"ligand": "OtBu", "count": 1, "distances_Å": {"Sn–O": 1.977}, "bond_order": 0.83, "relaxed_force_constant_N_per_m": 293, "ligand's_intrinsic_charge_e": -0.43}], "angles_degrees": {"H–Sn–H": [111], "H–Sn–O": [100, 108]}, "centre's_charge_e": {"intrinsic": 0.71, "Bader": 1.28}, "centre's_intrinsic_spin_population": 0.74, "dipole_moment_D": 1.25, "highest_filled_level_eV": -6.0, "orbital_gap_eV": 2.91, "zero_point_energy_kJ_per_mol": 360.7, "entropy_at_298_K_J_per_mol_K": 404, "strongest_harmonic_infrared_bands_[cm⁻¹,km/mol]": [[677, 102], [986, 106], [1222, 146], [1795, 148], [1863, 228]], "atoms_Å": "Sn 0.000 0.000 0.000; H -0.849 1.242 0.842; H 1.560 -0.261 0.714; C -1.390 -2.983 -1.470; C -0.970 -2.883 -0.009; C 0.474 -3.334 0.159; C -1.889 -3.733 0.860; O -1.145 -1.550 0.440; H -1.327 -4.011 -1.832; H -2.417 -2.633 -1.590; H -0.742 -2.362 -2.095; H 0.794 -3.209 1.195; H 1.144 -2.754 -0.481; H 0.589 -4.385 -0.113; H -1.597 -3.651 1.907; H -2.919 -3.386 0.763; H -1.844 -4.783 0.564"}}, {"species": "H", "name": "hydrogen atom", "formula": "H", "smiles": "[H]", "spin": "doublet", "⟨S²⟩_in_ωB97M-V": 0.75}], "run_times": ["search over shapes, conformers and spins, with the learned potential OrbMol-v2, 2 runs (17 to 18 atoms): 55 to 136 s each on 4 vCPUs (AMD EPYC).", "PBE0-D3(BJ) relaxations and vibrations, in the DFT code, 2 runs (17 to 18 atoms): 244 to 326 s each on 8 vCPUs (AMD EPYC).", "single points in four functionals, with PBE0's charges and bond orders, in the DFT code, 2 runs (17 to 18 atoms): 87 to 149 s each on 8 vCPUs (AMD EPYC).", "PBE0-D3(BJ) relaxations and vibrations, in the DFT code (1 atoms): 4 s on 4 vCPUs (Intel Xeon).", "single points in four functionals, with PBE0's charges and bond orders, in the DFT code (1 atoms): 7 s on 4 vCPUs (Intel Xeon).", "PBE0 single points without and with spin–orbit coupling, in the DFT code, 3 runs (1 to 18 atoms): 3 to 72 s each on 4 vCPUs (AMD EPYC).", "CCSD(T) in a triple-zeta basis, and MP2 in a quadruple-zeta one, in the DFT code, 2 runs (17 to 18 atoms): 238 to 1,300 s each on 16 vCPUs (AMD EPYC).", "CCSD(T) in a triple-zeta basis, and MP2 in a quadruple-zeta one, in the DFT code (1 atoms): 2 s on 4 vCPUs (AMD EPYC).", "PBE0-D3(BJ) single points of the two unrelaxed fragments, in the DFT code (17 atoms): 11 s on 4 vCPUs (AMD EPYC)."]}